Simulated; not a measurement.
{"formula": "KTl2Cu2Br7", "space_group": "I4/mmm", "property": "relaxed structure and formation energy", "method": {"name": "r²SCAN+rVV10", "program": "our DFT code"}, "notes": ["A learned potential took the relaxation's first steps, and DFT finished it. No distortion of lower symmetry was looked for, except any that an order of spins or orbitals brings, so the crystal may be unstable against one.", "The values with spin–orbit coupling rest on a further run, with no atom moved. All the others leave it out. In our tests on six compounds, our DFT code and VASP differed by 0.01 eV per atom on average in the coupling's effect on the formation energy.", "The hull is built from a list of measured and predicted phases of these elements, in the same method. Most of those were relaxed by a learned potential and then loosely by DFT, which in a few left the potential's cell as it was.", "In our tests the cohesive energies of 22 transition metals missed by 0.4 eV per atom on average, and a compound carries its elements' errors in proportion.", "Without spin–orbit coupling, which lowers free atoms of Tl, Pb, Bi and Po, the cohesive energy is too high.", "The states at the Fermi level are averaged over about 0.1 eV.", "A label such as Br1 counts that element's sites, in the structure's order.", "The formation energy is relative to bcc K, hcp Tl, fcc Cu and solid Br₂.", "Our list of phases has no other structure of this formula, so none was compared.", "r²SCAN binds monovalent Cu in halides too weakly against divalent Cu and the metal, by 0.3 to 0.5 eV for each Cu atom in our tests against measurement. So it makes the real CuCl, CuBr and CuI unstable, and halides with less Cu too stable."], "caution": "Some of these results are doubtful; see the notes after them.", "values": {"formation_energy_eV_per_atom": -0.84, "energy_above_hull_meV_per_atom": 20, "cohesive_energy_eV_per_atom": 2.86, "band_gap_eV": 0.0, "states_at_fermi_level_per_eV_per_atom": 0.21, "unenhanced_sommerfeld_coefficient_mJ_per_K2_per_mol_of_atoms": 0.51, "density_g_per_cm3": 5.64, "volume_Å3_per_atom": 27.84, "magnetic_order": "none", "formation_energy_with_spin_orbit_eV_per_atom": -0.809, "band_gap_with_spin_orbit_eV": 0.0, "states_at_fermi_level_with_spin_orbit_per_eV_per_atom": 0.22, "dimensions_of_bonding": 3, "is_polar": false, "nearest_neighbours_Å": {"Cu–Br": 2.51, "Tl–Br": 3.23, "K–Br": 3.52}, "neighbours": {"K": "12 Br (8 at 3.52 and 4 at 3.59 Å) [KBr₁₂ cuboctahedron]", "Tl": "9 Br (1 at 3.23, 4 at 3.39 and 4 at 3.61 Å)", "Cu": "6 Br (1 at 2.51, 4 at 2.54 and 1 at 2.56 Å) [CuBr₆ octahedron]", "Br1": "2 Cu at 2.56 Å (180° apart) and 4 K at 3.59 Å", "Br2": "1 Cu at 2.51 Å and 5 Tl (1 at 3.23 and 4 at 3.61 Å)", "Br3": "2 Cu at 2.54 Å (175° apart), 2 Tl at 3.39 Å and 2 K at 3.52 Å"}, "lowest_mixture_of_other_formulas": [{"formula": "KCuBr3", "space_group": "P2_1/c", "share_of_atoms": 0.417, "formation_energy_eV_per_atom": -1.048, "structure_is_by_analogy": true}, {"formula": "TlCuBr3", "space_group": "P2_1/c", "share_of_atoms": 0.417, "formation_energy_eV_per_atom": -0.636, "structure_is_by_analogy": true}, {"formula": "TlBr", "space_group": "Pm-3m", "share_of_atoms": 0.167, "formation_energy_eV_per_atom": -0.954, "structure_is_from": "the Materials Project"}], "energy_above_that_mixture_meV_per_atom": 20}, "structure": {"cell": {"a": 5.073, "c": 25.967}, "sites": [["K", "2a", 0, 0, 0], ["Tl", "4e", 0, 0, 0.1807], ["Cu", "4e", 0, 0, 0.4015], ["Br", "2b", 0, 0, 0.5], ["Br", "4e", 0, 0, 0.305], ["Br", "8g", 0, 0.5, 0.0941]], "relaxed_in": "r²SCAN+rVV10", "before_relaxation": {"source": "a calculated one from the Alexandria database", "space_group": "I4/mmm", "cell": {"a": 5.206, "c": 26.379}, "sites": [["K", "2a", 0, 0, 0], ["Tl", "4e", 0, 0, 0.1799], ["Cu", "4e", 0, 0, 0.4021], ["Br", "2b", 0, 0, 0.5], ["Br", "4e", 0, 0, 0.3069], ["Br", "8g", 0, 0.5, 0.0941]]}}, "notes_on_the_results": {"notes": ["Through its 9 Br, Tl shares faces with 4 Tl and 4 Cu, edges with 4 Tl, and corners with 4 Tl and 1 Cu. Through its 6 Br, Cu shares faces with 4 Tl, and corners with 1 Tl and 5 Cu (Cu–Br–Cu 175 to 180°). That count leaves out K.", "No lower state came from starting with parallel or opposed spins.", "In our runs, under 1% of the halogen-rich crystals that began from a measured structure were metals without moments. So the real crystal may distort, split its valences or take moments, and have a gap, though HSE06 seldom opened one in such a metal's own structure."], "on_the_method": {"known_error": "On compounds with a large volume per atom in our tests, it missed measured formation enthalpies by 0.06 eV per atom and volumes by 1.7% on average. Its competing phases and elements may have used any of our builds. Put on one zero, their energies agreed within 0.13 meV per atom in nine of ten, but about one magnetic run in fifty ended in another state."}}, "run_times": {"relaxation_and_ground_state": ["The learned potential PET-MAD, first guess at the structure, which DFT may not use (12 atoms): 12 s on 4 vCPUs (AMD EPYC).", "Our DFT code, r²SCAN+rVV10 single point, 8 runs (12 atoms): from 6 s (64 k-points, light settings) to 26 s (64 k-points, spin-polarised, light settings) on 4 vCPUs (Intel Xeon), summing to 1.8 min.", "Our DFT code, r²SCAN+rVV10 single point, 8 runs (24 atoms, spin-polarised, light settings): from 10 s (32 k-points) to 25 s (36 k-points) on 16 vCPUs, summing to 2.2 min.", "Our DFT code, r²SCAN+rVV10 relaxation, 2 runs (12 atoms): 9 s (100 k-points, 7 steps) and 9 s (256 k-points, 4 steps) on 16 vCPUs (Intel Xeon).", "Our DFT code, r²SCAN+rVV10 single point with band energies (12 atoms, 128 k-points, bands at 91 k-points): 17 s on 16 vCPUs (Intel Xeon).", "Our DFT code, r²SCAN+rVV10 single point with density of states (12 atoms, 64 k-points, 512-point k-mesh for the density of states): 7 s on 16 vCPUs (Intel Xeon).", "Our DFT code, r²SCAN+rVV10+SOC single point with density of states (12 atoms, 64 k-points, 512-point k-mesh for the density of states): 19 s on 16 vCPUs (Intel Xeon).", "Together these used 59 vCPU-minutes."]}}